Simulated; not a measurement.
{"formula": "LiPdF6", "space_group": "R-3", "property": "magnetic ground state among collinear orders", "method": {"name": "r²SCAN", "program": "dft", "known_error": "On oxides and halides that come out as metals without a U in our tests, it told rightly whether a magnet has a net moment or is an antiferromagnet in 25 of 44, and gave moments to 32 of 38 that have no magnetic order. Its competing phases and elements may have used any of our builds. Put on one zero, their energies agreed within 0.13 meV per atom in nine of ten, but about one magnetic run in fifty ended in another state."}, "notes": ["The moments are spins alone, and a site's is that within a sphere whose radius is about 0.4 of its atom's shortest bond.", "Without a U, r²SCAN can turn an insulating oxide or halide with moments into a metal.", "r²SCAN can give a metal moments that are too large, or that the real one lacks, and can choose the wrong order."], "caution": "Some of these results are doubtful; see the notes after them.", "values": {"magnetic_order": "ferromagnetic", "kind_of_order_is_decided_in_this_method": true, "net_moment_μB_per_formula_unit": 1.0, "magnetisation_T": 0.13, "site_moments_μB": {"Pd": 0.34, "F": 0.1}, "spin_polarisation_at_fermi_level_percent": -100, "whole_band_gap_of_the_insulating_spin_eV": 2.81, "list_of_orders": [{"order": "parallel spins", "energy_meV_per_magnetic_atom": 0}, {"order": "spins opposed in none of the Pd–Pd pairs at 4.91 Å and half at 5.28 Å", "energy_meV_per_magnetic_atom": 13.5}, {"order": "spins opposed in none of the Pd–Pd pairs at 4.91 Å and all at 5.28 Å", "energy_meV_per_magnetic_atom": 24}, {"order": "spins opposed in 2/3 of the Pd–Pd pairs at 4.91 Å and 1/3 at 5.28 Å", "energy_meV_per_magnetic_atom": 25}]}, "structure": {"cell": {"a": 4.908, "c": 13.351}, "sites": [["Li", "3a", 0, 0, 0], ["Pd", "3b", 0, 0, 0.5], ["F", "18f", 0.0139, 0.3611, 0.2479]], "relaxed_in": "r²SCAN", "starting_structure": "a calculated one, made by putting other elements into a structure from the Materials Project or the Crystallography Open Database and relaxing it with the learned potential PET-OMat"}, "ground_state": {"method": "r²SCAN", "program": "dft", "energy_above_hull_meV_per_atom": 0}, "notes_on_the_results": {"notes": ["By their coarse meshes of k-points, the list's energies can be several meV off.", "The polarisation is averaged over about 0.1 eV, and is negative since it favours the minority spin.", "This is the lowest state found from eight collinear starts. The list's distances and energies, per Pd, are from rougher runs with fewer k-points, on the structure relaxed from parallel spins. With the two compared states relaxed and with the full k-points, the best other state of short period (spins opposed in 2/3 of the pairs at 4.91 Å and 1/3 at 5.28 Å) lies 24 meV per Pd higher. An order that turns over less often, as with two layers up and two down, or unevenly, as with one spin in four, lies closer to parallel spins, at +13.6 meV per Pd with the full k-points, but isn't counted as the best other state. The list leaves out further states, from +34 up.", "The Pd ions lie on a symmetry axis and, by a rough count from the net moment, may have their d level partly filled. Uniform strains that split it led to no clearly lower state, but no run started from a Jahn–Teller distortion that alternates from ion to ion. So r²SCAN could have missed a gap that needs such a distortion, or an order of the orbitals or charges.", "It is a half-metal, with its gap in the majority spin."]}}